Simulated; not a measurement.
{"formula": "Ag2Ga10Sn", "space_group": "Fmmm", "property": "electric field gradients and quadrupole couplings", "method": {"name": "r²SCAN", "program": "dft", "known_error": "In our tests on 74 crystals, 83 quadrupole couplings of various elements lay typically 10% from the measured ones, and within 25% four times in five, though small ones can be far off."}, "notes": ["The gradients are for atoms at rest. Vzz is the tensor's principal value of largest size. A coupling is the size of eQVzz/h, for the isotope's tabulated quadrupole moment Q (Stone, IAEA, INDC(NDS)-0833, 2021). A site's number counts its element's sites in the structure's order.", "Spin–orbit coupling is left out, which can move the gradients at and beside Sn. In our tests it moved some heavy elements' by next to nothing, and Bi's in Bi₂Se₃ by over half.", "The remaining notes are on the crystal's structure and ground state.", "r²SCAN puts grey tin, the reference for Sn, about 0.1 eV per atom too far below white tin, the metal (against the real difference in Mehl et al., arXiv:2010.07168). So a metal's formation energy can be about 0.1 eV too high for each Sn atom, as our fit to measured intermetallics also finds, with a wide scatter. That changes its energy above the hull only where elemental Sn is a competing phase."], "caution": "Some of these results are doubtful; see the notes after them.", "values": {"sites": {"Ag": {"Vzz_1e21_V_per_m2": -6.47, "asymmetry": 0.01}, "Ga1": {"Vzz_1e21_V_per_m2": 3.7, "asymmetry": 0.01, "Vzz_axis": "at 80° to its shortest bond (to Ga)", "isotope": "69Ga", "quadrupole_coupling_size_MHz": 15.3, "highest_NQR_line_MHz": 7.66}, "Ga2": {"Vzz_1e21_V_per_m2": -6.27, "asymmetry": 0.02, "Vzz_axis": "towards a neighbouring Ga", "isotope": "69Ga", "quadrupole_coupling_size_MHz": 25.9, "highest_NQR_line_MHz": 13.0}, "Ga3": {"Vzz_1e21_V_per_m2": -4.71, "asymmetry": 0.45, "Vzz_axis": "at 18° to its shortest bond (to Ga)", "isotope": "69Ga", "quadrupole_coupling_size_MHz": 19.5, "highest_NQR_line_MHz": 10.1}, "Sn": {"Vzz_1e21_V_per_m2": -2.61, "asymmetry": 0.69}}}, "structure": {"cell": {"a": 5.349, "b": 11.727, "c": 15.888}, "sites": [["Ag", "8e", 0.25, 0.25, 0], ["Ga", "8d", 0.25, 0, 0.25], ["Ga", "16m", 0, 0.1082, 0.3933], ["Ga", "16m", 0, 0.1806, 0.1747], ["Sn", "4a", 0, 0, 0]], "relaxed_in": "r²SCAN", "starting_structure": "a calculated one from the Alexandria database"}, "ground_state": {"method": "r²SCAN", "program": "dft", "energy_above_hull_meV_per_atom": 172, "magnetic_order": "none"}, "notes_on_the_results": {"notes": ["By Löwdin's projections, Ga1's p orbital along the axis of Vzz holds 0.56 electrons, and the two across it 0.65 each on average; Ga2's p orbital along the axis of Vzz holds 0.76 electrons, and the two across it 0.64 each on average; Ga3's p orbital along the axis of Vzz holds 0.64 electrons, and the two across it 0.57 each on average. These counts move charge from anions to cations, so they compare only between sites with like neighbours, and to about 0.03 electron. In our tests an imbalance of under 0.2 electron followed the gradient poorly.", "At Ag and Sn, a coarser mesh of k-points may change the gradient by up to a quarter, or by 0.04 × 10²¹ V/m² where it is small.", "The remaining notes are on the crystal's structure and ground state.", "The crystal's relaxation moved far from the starting structure."]}, "run_times": {"this_property": ["r²SCAN single point with electric field gradients, 2 runs (13 atoms): 14 s (375 k-points) and 19 s (768 k-points) on 16 vCPUs.", "r²SCAN single point (13 atoms, 375 k-points): 23 s on 16 vCPUs (Intel Xeon).", "Together these used 15 vCPU-minutes."]}}